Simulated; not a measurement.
{"formula": "Ba2Sr(AsO4)2", "space_group": "R-3m", "property": "phonon spectrum", "method": {"name": "harmonic phonons by finite displacements in r²SCAN", "program": "Our DFT code for the forces and phonopy 4.13 for the interpolation, with our own scripts for the force constants and sums", "known_error": "In our tests of r²SCAN, 11 of 136 crystals with a measured structure had an imaginary mode, and in 7 crystals whose lowest mode was at 20i to 73i cm⁻¹, VASP's lay within 9 cm⁻¹ of it."}, "notes": ["The force constants are from frozen waves at 4 distinct wavevectors, on a superlattice that is at least 11 Å across.", "The LO–TO splitting is from Born charges and ε∞ found by perturbation theory in our DFT code with r²SCAN.", "The optical frequencies at Γ are without the shift of the longitudinal modes.", "The zone's boundary is listed only where a wave doubles the cell.", "The dispersion's lines are in the reciprocal axes of the conventional cell, and run from Γ up to the wave that doubles the primitive cell. A point with * is interpolated, which is least sure for the lowest branches, and can make a real mode imaginary. At ζ = 0 the longitudinal modes have their shift for that direction.", "A negative frequency is an imaginary one.", "Wavevectors q are in the reciprocal axes of the conventional cell.", "The remaining notes are on the crystal's structure and ground state.", "The gap in r²SCAN is typically 20 to 30% too narrow, by our tests."], "caution": "Some of these results are doubtful; see the notes after them.", "structure": {"cell": {"a": 5.726, "c": 21.01}, "sites": [["Ba", "6c", 0, 0, 0.2045], ["Sr", "3a", 0, 0, 0], ["As", "6c", 0, 0, 0.4037], ["O", "6c", 0, 0, 0.324], ["O", "18h", 0.1615, 0.8385, 0.5695]], "relaxed_in": "r²SCAN", "starting_structure": "a calculated one, made by putting other elements into a structure from the Materials Project or the Crystallography Open Database and relaxing it with the learned potential PET-OMat"}, "values": {"has_imaginary_modes": true, "most_imaginary_frequency_cm-1": -56, "most_imaginary_at": "q = (0, 0, 3/2)", "highest_frequency_cm-1": 932, "optical_frequencies_at_gamma_cm-1": [-38, -38, 103, 103, 107, 107, 107, 125, 125, 135, 145, 148, 150, 150, 169, 170, 170, 175, 314, 314, 341, 341, 371, 371, 379, 393, 393, 461, 784, 784, 786, 786, 803, 816, 856, 874], "highest_longitudinal_frequency_at_gamma_cm-1": 932, "frequencies_at_zone_boundary_cm-1": {"q = (0, 0, 3/2)": [-56, -56, 57, 57, 64, 64, 99, 114, 114, 130, 130, 132, 134, 139, 147, 150, 150, 162, 162, 174, 201, 324, 324, 338, 338, 368, 368, 394, 394, 450, 452, 782, 782, 787, 787, 816, 822, 858, 932], "q = (1/2, 0, 1/2)": [-3, 59, 68, 71, 77, 88, 95, 110, 110, 115, 119, 120, 154, 162, 163, 164, 171, 183, 188, 190, 202, 311, 311, 331, 368, 369, 386, 398, 404, 424, 436, 783, 786, 797, 799, 816, 840, 862, 875], "q = (0, 1/2, 1)": [19, 57, 69, 71, 74, 81, 89, 112, 115, 121, 132, 134, 143, 146, 165, 165, 168, 183, 188, 196, 196, 309, 335, 337, 345, 367, 383, 399, 410, 417, 442, 784, 786, 798, 799, 824, 832, 871, 874]}, "dispersion_cm-1": {"(ζ, 0, 0)": {"ζ = 0": [-38, 0, 0, 0, 47, 103, 107, 107, 107, 125, 125, 135, 137, 145, 148, 150, 150, 169, 170, 175, 211, 314, 314, 341, 342, 371, 379, 393, 393, 420, 461, 784, 784, 786, 803, 816, 849, 856, 874], "ζ = 3/4*": [-40, 52, 55, 60, 73, 83, 102, 106, 109, 116, 125, 134, 145, 150, 159, 159, 162, 166, 177, 179, 200, 318, 320, 334, 352, 369, 374, 396, 396, 436, 447, 782, 787, 788, 804, 814, 827, 859, 903], "ζ = 1*": [-52, -52, 41, 41, 79, 79, 82, 113, 113, 121, 129, 129, 134, 146, 149, 150, 150, 164, 164, 172, 208, 321, 321, 339, 339, 369, 369, 393, 393, 444, 457, 782, 782, 787, 787, 816, 821, 858, 932], "ζ = 3/2": [19, 57, 69, 71, 74, 81, 89, 112, 115, 121, 132, 134, 143, 146, 165, 165, 168, 183, 188, 196, 196, 309, 335, 337, 345, 367, 383, 399, 410, 417, 442, 784, 786, 798, 799, 824, 832, 871, 874]}, "(ζ, ζ, 0)": {"ζ = 0": [-38, 0, 0, 0, 47, 103, 107, 107, 107, 125, 125, 135, 137, 145, 148, 150, 150, 169, 170, 175, 211, 314, 314, 341, 342, 371, 379, 393, 393, 420, 461, 784, 784, 786, 803, 816, 849, 856, 874], "ζ = 1/3*": [28, 31, 68, 81, 83, 91, 101, 107, 118, 121, 125, 130, 139, 157, 168, 172, 172, 177, 182, 192, 207, 309, 324, 339, 352, 365, 382, 408, 413, 417, 434, 784, 785, 800, 801, 824, 835, 866, 870], "ζ = 1/2": [19, 57, 69, 71, 74, 81, 89, 112, 115, 121, 132, 134, 143, 146, 165, 165, 168, 183, 188, 196, 196, 309, 335, 337, 345, 367, 383, 399, 410, 417, 442, 784, 786, 798, 799, 824, 832, 871, 874]}, "(0, 0, ζ)": {"ζ = 0": [-38, -38, 0, 0, 0, 103, 103, 107, 107, 107, 125, 125, 135, 145, 150, 150, 152, 170, 170, 175, 223, 314, 314, 341, 341, 371, 371, 393, 393, 436, 461, 784, 784, 786, 786, 816, 818, 856, 932], "ζ = 3/4*": [-48, -48, 31, 31, 64, 87, 87, 112, 112, 116, 128, 128, 135, 146, 150, 150, 152, 166, 166, 172, 214, 319, 319, 340, 340, 370, 370, 393, 393, 441, 459, 783, 783, 787, 787, 816, 820, 858, 932], "ζ = 3/2": [-56, -56, 57, 57, 64, 64, 99, 114, 114, 130, 130, 132, 134, 139, 147, 150, 150, 162, 162, 174, 201, 324, 324, 338, 338, 368, 368, 394, 394, 450, 452, 782, 782, 787, 787, 816, 822, 858, 932]}}, "density_of_states": {"bin_width_cm-1": 50, "percent_of_modes": [3, 13, 17, 19, 1, 0, 9, 9, 7, 0, 0, 0, 0, 0, 0, 8, 7, 5, 0], "percent_imaginary": 1.8}, "mean_frequency_cm-1": null, "zero_point_energy_meV_per_atom": null, "vibrational_entropy_J_per_K_mol_atoms": null, "isochoric_heat_capacity_J_per_K_mol_atoms": null}, "ground_state": {"method": "r²SCAN", "program": "our DFT code", "energy_above_hull_meV_per_atom": 9, "magnetic_order": "none"}, "notes_on_the_results": {"notes": ["There are imaginary modes at 3 of the 4 wavevectors that were calculated. The lowest calculated mode is 56i cm⁻¹ at q = (0, 0, 3/2). It has 56% of its kinetic energy on O and 41% on Sr, and moves the atoms mostly perpendicular to c. O moves furthest. So the crystal would distort at 0 K, unless zero-point motion prevents it. Heat can make such a structure stable, which harmonic phonons can't show.", "The sums over the modes don't count as values, since they need every mode to be real. With every imaginary mode, which is 1.8% of all, taken as a real one of the same size, the sums over the zone give a mean frequency of 330 cm⁻¹, a zero-point energy of 61.4 meV per atom, and at 298 K an entropy of 26.3 and a heat capacity of 19.5 J/(K·mol of atoms). The lowest gap in the spectrum runs from 223 to 309 cm⁻¹."]}, "run_times": {"this_property": ["Our DFT code, r²SCAN single point, 13 runs (13 atoms, 4×4×4 k-mesh): 10 to 19 s each on 4 vCPUs (AMD EPYC), summing to 3.5 min.", "Our DFT code, r²SCAN single point, 32 runs (26 atoms, 32 k-points): 6 to 15 s each on 16 vCPUs (AMD EPYC), summing to 5.8 min.", "Our DFT code, r²SCAN DFPT permittivity and Born charges with their ground state (13 atoms, 4×4×4 k-mesh, further k-points of its own for the field's response): 6 s on 16 vCPUs (AMD EPYC).", "phonopy, phonon spectrum and thermal properties from given force constants (13 atoms): 4 s on 4 vCPUs (AMD EPYC).", "phonopy, phonon density of states from given force constants (13 atoms): 3 s on 4 vCPUs (AMD EPYC).", "phonopy, phonon dispersion from given force constants (13 atoms): 2 s on 4 vCPUs (AMD EPYC).", "Together these used 1.8 vCPU-hours."]}}